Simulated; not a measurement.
{"formula": "EuTi(BO3)2", "space_group": "R-3", "property": "band gap", "method": {"name": "HSE06, without phonons or spin–orbit coupling", "program": "our DFT code", "known_error": "In our tests on three rock-salt chalcogenides of divalent europium, HSE06's gap was 1 to 1.5 eV narrower than the measured one, and we have no test on its other compounds."}, "notes": ["With divalent europium this gap depends on the code: VASP's is usually about 0.3 eV narrower than our DFT code's.", "HSE06 with spin–orbit coupling isn't set up here for magnets.", "Coordinates of k are in the reciprocal axes of the conventional cell.", "The remaining notes are on the crystal's structure and ground state.", "r²SCAN can make the volume of a compound of divalent Eu 5% too small.", "r²SCAN puts europium's filled 4f states too high, so the real gap may be much wider than r²SCAN's.", "r²SCAN can choose the wrong magnetic order, or give one to a crystal that really has none."], "values": {"band_gap_eV": 0.94, "gap_type": "direct", "valence_top_at": "zone-boundary point k = (0, 0.5, 1)", "conduction_bottom_at": "zone-boundary point k = (0, 0.5, 1)", "least_direct_gap_eV": 0.94, "band_gap_with_spin_orbit_eV": null}, "structure": {"cell": {"a": 4.891, "c": 16.067}, "sites": [["Eu", "3a", 0, 0, 0], ["Ti", "3b", 0, 0, 0.5], ["B", "6c", 0, 0, 0.2367], ["O", "18f", 0.0279, 0.4196, 0.9059]], "relaxed_in": "r²SCAN", "starting_structure": "a calculated one from the Open Quantum Materials Database"}, "ground_state": {"method": "r²SCAN", "program": "our DFT code", "energy_above_hull_meV_per_atom": 6, "band_gap_eV": 0.11, "magnetic_order": "ferromagnetic"}, "notes_on_the_results": {"notes": ["Both edges belong to the majority spin.", "The conduction bands are as low at Γ, to within 0.01 eV."]}, "run_times": {"this_property": ["Our DFT code, HSE06 single point with band energies, 2 runs (10 atoms, 81 k-points, spin-polarised): 27 s (bands at 4 k-points) and 34 s (bands at 7 k-points) on 16 vCPUs (Intel Xeon).", "Our DFT code, PBEsol+U single point (10 atoms, 25 k-points, spin-polarised): 8 s on 4 vCPUs (Intel Xeon).", "Our DFT code, HSE06 single point (10 atoms, 81 k-points, spin-polarised): 23 s on 16 vCPUs (Intel Xeon).", "Together these used 23 vCPU-minutes."]}}